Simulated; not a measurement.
{"material": "amorphous SiO₂/largely crystalline HfO₂ with an oxide layer of 75% Sc and 25% Mg", "family": "dipole layers between amorphous silica and largely crystalline hafnia", "design": {"dopant": "Mg", "codopant": "Sc", "share": 75}, "added_cations_1e14_per_cm2": {"Mg": 1.81, "Sc": 5.44}, "method": "Learned potentials made this structure. NEP89 quenched the two films, and PET-MAD relaxed them, and then, with every mass set to 25 u, melted the middle of the stack at 5000 K, held it at 3200 K for 4.5 ps, cooled it to 1400 K in 9 ps and then to 100 K, and relaxed it. r²SCAN at 500 eV (PAW, Γ point, dipole correction) then relaxed it for up to 12 steps, towards 0.12 eV/Å. Atoms tagged 0 stayed where the potentials put them, and those tagged 2 moved as one body. The undoped stacks' and crystalline oxides' values were calculated beforehand in the DFT code, with the same PAW files. A threshold shift is the vacuum step of a blank, which is the same stack with a layer of HfO₂, less this stack's.", "check_against_measurements": "This method missed its check: for six elements, differences between mean shifts were 0.32 V off, where 0.25 was allowed and predicting no change gives 0.44. That supports a large change's direction, and not its size. The other quantities are unchecked. Measured with Sc alone, in other stacks: −0.05 V for a whole film of its oxide, with fixed charge taken out (Adachi et al., ECS Transactions 11(4), 157, 2007).", "limits": "There is no silicon channel, gate metal or fixed charge, and the layer was put at the interface by hand. The potentials have no explicit long-range electrostatics. PET-MAD's energies favour large dipoles more than r²SCAN's do, so it probably exaggerates differences between layers. The slab's free faces can set its gap. The melt's height is fixed by an assumed volume for each oxide, which the added thickness mostly repeats.", "note": "This is one small glass. Its step scatters from glass to glass by 0.6 to 1.2 V, depending on the layer, so only the mean of many is a prediction. A state's shares are as the DFT code divides it among the atoms, and another division would give other shares.", "zero_of_the_shifts": "The blank only adds HfO₂ to HfO₂, which should shift nothing, yet its vacuum step lies 0.26 ± 0.05 V from that of the stack with no layer, for an unknown cause. So the zero of these shifts is unsure by about that much, and those from the blank were mostly more negative than the measured ones. This layer's mean shift is negative from the blank and positive from the stack with no layer, so the calculation doesn't show which way it moves a threshold.", "threshold_shift_of_all_cells_V": {"mean": -0.183, "standard_error": 0.07, "cells": 128, "mean_from_the_stack_with_no_layer": 0.082}, "r2SCAN": {"vacuum_step_hafnia_less_silica_eV": -1.988, "slab_gap_eV": 3.597, "highest_filled_state_shares": {"O": 0.94, "Si": 0.01, "Hf": 0.01, "Mg": 0.0, "Sc": 0.05}, "lowest_empty_state_shares": {"O": 0.45, "Si": 0.0, "Hf": 0.54, "Mg": 0.0, "Sc": 0.01}, "threshold_shift_V": 0.147, "largest_force_left_eV_per_angstrom": 0.752, "dopants": {"Mg": {"effective_coordination_number": 4.9, "oxygen_bond_angstrom": 2.034, "share_of_its_oxygens_on_Si": 0.6, "share_of_its_oxygens_on_Hf": 0.6}, "Sc": {"effective_coordination_number": 4.42, "oxygen_bond_angstrom": 2.053, "share_of_its_oxygens_on_Si": 0.39, "share_of_its_oxygens_on_Hf": 0.57}}, "Si_O_Si_bridges": 41, "oxygens_on_one_Si": 14, "O_O_bonds": 0}, "structure_from_the_learned_potentials": {"cell_angstrom": [10.5, 10.5, 29.0], "elements": "O Si O Si O O Si Si O Si O Si O O O O Si O O O O Si Si O O O Si O O O O O Si O O O O Si O O O O Si O O Si Si Si O O O Si O O Si O O O O O O Si Si O O O O O Si Si Si Si O Hf O O Hf O O O Hf Hf O O O Hf O Hf O Hf O O Hf O O O O Hf O O O O O Hf Hf O O Hf Hf O O Hf Hf O Hf O O Hf O O O O O O O O Hf O Hf O Hf O O O O O O Hf O O O Hf Hf Hf O O O Mg O O Sc Sc O O O O O Mg Sc O Sc Sc Sc", "tags": "0011100001111100010101111001100101010111011010111111001101100000000000111122222221121211112122221211111121212222222221211112222111221212111121111111111111111111111", "positions_angstrom": [[10.264, 2.8, 5.662], [2.263, 7.018, 7.206], [4.739, 5.076, 12.581], [8.948, 4.765, 14.222], [3.846, 9.164, 10.032], [3.798, 2.827, 8.451], [10.419, 5.594, 7.702], [8.931, 3.667, 6.17], [3.517, 6.931, 6.203], [6.226, 8.398, 12.422], [3.25, 1.894, 11.072], [3.951, 3.011, 10.065], [7.839, 1.457, 12.095], [5.662, 0.519, 10.819], [2.628, 7.058, 8.786], [5.298, 7.05, 8.027], [6.586, 6.3, 8.619], [9.49, 6.31, 13.824], [7.691, 7.498, 8.684], [9.203, 6.648, 10.93], [1.378, 5.684, 7.023], [3.468, 1.577, 12.673], [6.339, 0.84, 12.244], [9.105, 2.484, 10.136], [10.404, 0.422, 11.082], [4.754, 1.205, 6.51], [3.985, 2.627, 6.847], [6.195, 8.54, 10.79], [9.738, 10.229, 17.739], [5.816, 10.239, 8.48], [1.142, 0.468, 6.292], [6.442, 9.911, 13.025], [9.658, 3.0, 8.732], [2.915, 0.091, 13.122], [2.437, 2.69, 6.298], [2.245, 5.217, 12.941], [10.167, 6.987, 8.478], [8.645, 6.416, 12.413], [5.503, 3.136, 10.442], [5.132, 1.742, 12.96], [7.506, 3.908, 5.384], [1.39, 8.603, 10.757], [5.376, 9.692, 9.966], [3.308, 9.922, 7.602], [8.22, 4.779, 12.607], [5.055, 7.336, 6.44], [0.336, 9.688, 10.13], [9.064, 7.511, 9.527], [6.472, 5.758, 10.124], [7.457, 7.418, 12.742], [9.375, 9.026, 9.899], [3.351, 5.375, 11.759], [1.452, 8.335, 6.698], [1.031, 9.946, 8.698], [2.775, 7.949, 10.155], [3.155, 4.387, 10.488], [5.306, 8.948, 6.216], [3.295, 6.896, 11.238], [4.939, 7.831, 13.183], [5.923, 6.235, 5.574], [10.247, 4.506, 8.884], [1.723, 9.815, 7.277], [6.281, 4.722, 6.145], [6.855, 5.044, 7.635], [4.933, 3.802, 6.217], [8.547, 2.899, 7.553], [9.44, 5.187, 6.48], [0.447, 2.175, 8.147], [0.943, 2.064, 6.577], [4.836, 10.209, 7.174], [6.182, 10.434, 16.037], [9.416, 1.674, 11.532], [2.952, 1.313, 18.351], [1.27, 0.463, 17.858], [0.753, 6.434, 23.552], [0.748, 8.875, 23.614], [9.502, 2.488, 23.191], [2.499, 6.483, 21.594], [4.248, 6.432, 23.551], [2.5, 1.235, 21.61], [2.499, 7.729, 23.183], [2.797, 2.821, 19.547], [10.292, 4.043, 14.76], [9.499, 9.208, 21.801], [4.153, 4.769, 19.885], [6.002, 2.487, 23.192], [4.408, 7.541, 19.167], [5.939, 0.766, 19.475], [0.801, 10.25, 19.925], [3.846, 5.667, 17.854], [5.996, 6.487, 21.593], [4.42, 10.135, 20.025], [0.752, 5.07, 22.076], [2.5, 3.953, 21.794], [7.751, 8.876, 23.616], [0.75, 3.632, 23.61], [7.687, 10.206, 20.007], [9.5, 7.731, 23.184], [0.408, 4.911, 20.018], [1.988, 6.607, 18.401], [0.435, 7.846, 19.861], [4.515, 4.647, 15.863], [7.478, 9.523, 15.812], [10.152, 6.408, 18.744], [4.25, 10.322, 22.092], [0.63, 2.284, 19.078], [9.503, 6.483, 21.597], [0.88, 3.886, 16.643], [7.751, 10.323, 22.094], [6.002, 3.958, 21.797], [7.751, 1.19, 23.569], [2.5, 2.485, 23.192], [0.75, 10.322, 22.092], [9.504, 3.953, 21.792], [7.753, 5.07, 22.073], [0.753, 1.188, 23.568], [4.248, 8.874, 23.612], [9.562, 3.333, 19.628], [4.251, 1.188, 23.567], [8.439, 7.603, 19.014], [4.787, 2.402, 19.758], [10.33, 7.44, 16.938], [3.849, 7.221, 16.558], [6.001, 9.212, 21.804], [7.754, 3.632, 23.606], [6.001, 1.239, 21.61], [5.999, 7.73, 23.183], [1.011, 1.921, 16.276], [9.453, 9.359, 19.49], [6.198, 3.038, 17.619], [4.25, 5.069, 22.075], [2.499, 9.208, 21.801], [7.738, 5.148, 19.99], [9.501, 1.234, 21.611], [1.861, 5.504, 15.902], [7.748, 6.435, 23.547], [1.346, 9.787, 15.975], [2.489, 8.144, 19.764], [9.814, 4.428, 17.814], [2.448, 9.139, 18.033], [4.249, 3.631, 23.608], [6.069, 3.386, 15.777], [1.779, 7.74, 16.456], [6.153, 3.917, 19.379], [7.672, 4.386, 15.114], [4.749, 9.719, 15.658], [7.7, 2.524, 19.645], [4.414, 8.98, 17.567], [2.389, 7.7, 14.514], [5.915, 5.644, 18.212], [3.38, 5.871, 14.603], [1.095, 0.763, 14.496], [10.271, 2.486, 12.582], [2.541, 3.977, 17.924], [9.892, 10.476, 14.374], [5.908, 10.391, 17.687], [6.242, 1.437, 15.442], [1.09, 3.693, 13.196], [6.515, 6.965, 19.54], [2.512, 2.45, 13.65], [9.411, 9.374, 15.862], [6.323, 4.472, 11.508], [3.74, 9.062, 14.091]]}, "structure_after_r2SCAN": {"cell_angstrom": [10.5, 10.5, 29.0], "elements": "O Si O Si O O Si Si O Si O Si O O O O Si O O O O Si Si O O O Si O O O O O Si O O O O Si O O O O Si O O Si Si Si O O O Si O O Si O O O O O O Si Si O O O O O Si Si Si Si O Hf O O Hf O O O Hf Hf O O O Hf O Hf O Hf O O Hf O O O O Hf O O O O O Hf Hf O O Hf Hf O O Hf Hf O Hf O O Hf O O O O O O O O Hf O Hf O Hf O O O O O O Hf O O O Hf Hf Hf O O O Mg O O Sc Sc O O O O O Mg Sc O Sc Sc Sc", "tags": "0011100001111100010101111001100101010111011010111111001101100000000000111122222221121211112122221211111121212222222221211112222111221212111121111111111111111111111", "positions_angstrom": [[10.264, 2.8, 5.662], [2.263, 7.018, 7.206], [4.998, 5.146, 12.447], [9.376, 5.042, 14.269], [3.872, 9.25, 10.019], [3.798, 2.827, 8.451], [10.419, 5.594, 7.702], [8.931, 3.667, 6.17], [3.517, 6.931, 6.203], [6.242, 8.389, 12.459], [3.508, 1.835, 10.945], [4.117, 3.024, 10.006], [8.086, 1.4, 12.144], [5.931, 0.511, 10.772], [2.628, 7.058, 8.786], [5.298, 7.05, 8.027], [6.586, 6.3, 8.619], [9.714, 6.606, 13.764], [7.691, 7.498, 8.684], [9.226, 6.68, 10.907], [1.378, 5.684, 7.023], [3.787, 1.63, 12.54], [6.566, 0.841, 12.209], [9.192, 2.507, 10.182], [10.56, 0.427, 11.08], [4.754, 1.205, 6.51], [3.985, 2.627, 6.847], [6.146, 8.496, 10.831], [10.33, 10.47, 17.308], [5.816, 10.239, 8.48], [1.142, 0.468, 6.292], [6.515, 9.917, 13.015], [9.658, 3.0, 8.732], [3.292, 0.157, 13.046], [2.437, 2.69, 6.298], [2.522, 5.336, 12.868], [10.167, 6.987, 8.478], [8.764, 6.521, 12.424], [5.679, 3.175, 10.311], [5.421, 1.85, 12.844], [7.506, 3.908, 5.384], [1.455, 8.572, 10.753], [5.43, 9.707, 9.98], [3.308, 9.922, 7.602], [8.487, 4.876, 12.731], [5.055, 7.336, 6.44], [0.398, 9.663, 10.142], [9.071, 7.536, 9.513], [6.566, 5.748, 10.12], [7.49, 7.413, 12.759], [9.413, 9.042, 9.919], [3.587, 5.422, 11.653], [1.452, 8.335, 6.698], [1.031, 9.946, 8.698], [2.857, 7.979, 10.132], [3.304, 4.377, 10.462], [5.306, 8.948, 6.216], [3.54, 6.939, 11.134], [5.006, 7.868, 13.357], [5.923, 6.235, 5.574], [10.247, 4.506, 8.884], [1.723, 9.815, 7.277], [6.281, 4.722, 6.145], [6.855, 5.044, 7.635], [4.933, 3.802, 6.217], [8.547, 2.899, 7.553], [9.44, 5.187, 6.48], [0.447, 2.175, 8.147], [0.943, 2.064, 6.577], [4.836, 10.209, 7.174], [6.682, 10.831, 15.83], [9.622, 1.691, 11.553], [3.606, 1.459, 17.832], [1.769, 0.741, 17.384], [1.445, 7.071, 23.213], [1.44, 9.513, 23.274], [10.194, 3.125, 22.851], [3.19, 7.12, 21.254], [4.94, 7.07, 23.211], [3.191, 1.873, 21.27], [3.19, 8.366, 22.843], [3.428, 2.779, 19.187], [10.754, 4.334, 14.678], [10.191, 9.845, 21.461], [5.208, 5.821, 19.643], [6.693, 3.125, 22.852], [5.011, 8.339, 18.819], [6.754, 1.604, 19.104], [1.297, 10.854, 19.594], [4.472, 6.057, 17.375], [6.688, 7.124, 21.253], [5.2, 10.99, 19.69], [1.444, 5.708, 21.736], [3.191, 4.591, 21.454], [8.442, 9.513, 23.276], [1.442, 4.27, 23.27], [8.405, 10.942, 19.687], [10.191, 8.369, 22.844], [0.964, 5.454, 19.692], [2.745, 6.886, 18.178], [0.888, 8.273, 19.356], [5.026, 4.96, 15.598], [7.83, 9.76, 15.504], [10.22, 6.783, 18.61], [4.942, 10.96, 21.752], [1.253, 2.77, 18.531], [10.194, 7.121, 21.257], [1.484, 4.122, 16.631], [8.443, 10.961, 21.754], [6.693, 4.596, 21.457], [8.443, 1.828, 23.229], [3.192, 3.123, 22.852], [1.442, 10.96, 21.753], [10.195, 4.591, 21.452], [8.445, 5.707, 21.733], [1.445, 1.826, 23.229], [4.94, 9.511, 23.272], [10.227, 3.758, 19.397], [4.943, 1.825, 23.228], [8.746, 8.247, 18.802], [5.333, 3.181, 19.586], [10.681, 7.653, 16.749], [4.279, 7.641, 16.16], [6.693, 9.849, 21.464], [8.445, 4.27, 23.267], [6.692, 1.877, 21.27], [6.691, 8.367, 22.843], [1.515, 2.206, 15.928], [10.016, 9.858, 19.166], [6.681, 3.256, 17.565], [4.941, 5.707, 21.735], [3.191, 9.846, 21.461], [8.5, 5.743, 19.614], [10.192, 1.872, 21.271], [2.422, 5.716, 15.868], [8.44, 7.073, 23.207], [2.177, 10.07, 15.621], [2.976, 8.29, 19.452], [10.311, 4.806, 17.62], [2.8, 9.449, 17.839], [4.941, 4.268, 23.268], [6.589, 3.709, 15.71], [2.17, 7.912, 16.303], [6.792, 4.605, 19.097], [8.209, 4.746, 15.317], [5.152, 10.278, 15.66], [8.32, 3.153, 19.454], [4.757, 10.074, 17.711], [2.535, 7.844, 14.349], [6.577, 6.096, 17.672], [3.81, 6.218, 14.304], [1.486, 0.914, 14.179], [10.537, 2.502, 12.569], [3.298, 4.27, 17.837], [10.366, 10.396, 14.181], [6.656, 10.97, 17.482], [6.841, 1.825, 15.174], [1.362, 3.802, 13.085], [6.761, 7.574, 19.168], [2.81, 2.555, 13.417], [9.701, 9.371, 15.607], [6.562, 4.406, 11.446], [3.971, 9.294, 14.379]]}, "run_times": ["melt and quench of 2 cells with the learned potential PET-MAD, 64 runs (163 atoms): 2,967 to 6,470 s each on 4 vCPUs (AMD EPYC, Intel Xeon).", "r²SCAN relaxation, 128 runs (163 atoms): 99 to 826 s each on 16 vCPUs (AMD EPYC, Intel Xeon).", "HSE06 single point, 4 runs (163 atoms): 669 to 952 s each on 16 vCPUs (Intel Xeon)."]}